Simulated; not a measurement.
{"formula": "Pd4Ag3", "space_group": "I4/mmm", "property": "orbital make-up of the electronic states", "method": {"name": "r²SCAN, with Löwdin's projections of the states", "program": "our DFT code", "known_error": "In our tests on 61 crystals, our DFT code and VASP agreed within 0.05 eV on a centre and 1 point on a share nine times in ten, but another choice of orbitals often changes a share by 10 to 60% of itself, and typically moves a centre by 0.1 eV, or by 0.3 for an early metal's d and 0.7 for a metal's p."}, "notes": ["Our DFT code projects the states on free atoms' orbitals, made orthogonal by Löwdin's method, and our own script averages over energy, so counts and shares are approximate.", "A shell's centre is the mean energy of the middle 80% of its filled states, over all its element's atoms, and its marks are the means around their 10% and 90% points. Its count includes its share of the bonds, so a formally empty shell has one too.", "Energies are from the Fermi level, and states are counted down to −12 eV. A shell may have gaps between its marks, so its centre is a mean and needn't be a level. Weight in a distant band can pull a mark far out, and the centre too.", "Densities of states are of both spins, and are converged to about 5%, except beside narrow peaks and in dips. Those at the Fermi level are averaged over about 0.1 eV, so beside a steep edge they take in its tail.", "The rest of the states lies in shells that aren't named, such as most elements' outer s, or in no orbital, as between the atoms. Most metals' empty p shells aren't projected on, so their neighbours' counts and shares take in part of that weight."], "values": {"filled_shells": {"Pd 4d": {"electrons_per_atom": 9.4, "centre_eV": -2.15, "lower_mark_eV": -4.3, "upper_mark_eV": -0.5}, "Ag 4d": {"electrons_per_atom": 9.9, "centre_eV": -4.39, "lower_mark_eV": -5.7, "upper_mark_eV": -2.6}}, "states_at_the_fermi_level_per_eV_per_atom": 0.56, "mean_states_per_eV_per_atom_in_ranges_from_the_fermi_level": {"−1.5 to 0 eV": 1.5, "−0.3 to 0 eV": 1.18, "0 to 0.3 eV": 0.45, "0 to 1.5 eV": 0.31}, "shares_at_the_fermi_level_percent": {"Pd 4d": 78, "Ag 4d": 4, "the rest": 18}, "states_at_the_fermi_level_per_eV_per_atom_of_its_element": {"Pd 4d": 0.77, "Ag 4d": 0.052}}, "structure": {"cell": {"a": 2.8, "c": 28.276}, "sites": [["Pd", "4e", 0, 0, 0.1409], ["Pd", "4e", 0, 0, 0.428], ["Ag", "2a", 0, 0, 0], ["Ag", "4e", 0, 0, 0.2877]], "relaxed_in": "r²SCAN", "starting_structure": "a calculated one from the Alexandria database"}, "ground_state": {"method": "r²SCAN", "program": "our DFT code", "energy_above_hull_meV_per_atom": 19, "magnetic_order": "none"}, "notes_on_the_results": {"notes": ["Within 1.5 eV of the Fermi level the density of states, per eV and atom and averaged over about 0.1 eV, is highest (1.74) at −1.40 eV. Within 1.5 eV of the Fermi level it is lowest (0.25) at +1.30 eV.", "The remaining notes are on the crystal's structure and ground state.", "Another structure of this formula, one from Alexandria in space group Immm, lies 6 meV per atom below the crystal."]}, "run_times": {"this_property": ["Our DFT code, r²SCAN single point with density of states (7 atoms, 13×13×13 k-mesh, 23×23×23 k-mesh for the density of states): 38 s on 16 vCPUs (AMD EPYC)."]}}